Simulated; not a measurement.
{"formula": "As2TeSe6", "space_group": "C2/m", "property": "electric field gradients and quadrupole couplings", "method": {"name": "r²SCAN+rVV10", "program": "dft", "known_error": "In our tests on 74 crystals, 83 quadrupole couplings of various elements lay typically 10% from the measured ones, and within 25% four times in five, though small ones can be far off."}, "notes": ["The gradients are for atoms at rest. Vzz is the tensor's principal value of largest size. A coupling is the size of eQVzz/h, for the isotope's tabulated quadrupole moment Q (Stone, IAEA, INDC(NDS)-0833, 2021). A site's number counts its element's sites in the structure's order.", "Spin–orbit coupling is left out, which can move the gradients at and beside Te. In our tests it moved some heavy elements' by next to nothing, and Bi's in Bi₂Se₃ by over half."], "caution": "Some of these results are doubtful; see the notes after them.", "structure": {"cell": {"a": 16.197, "b": 3.712, "c": 7.489, "beta": 103.82}, "sites": [["As", "4i", 0.3286, 0, 0.6611], ["Te", "2a", 0, 0, 0], ["Se", "4i", 0.1662, 0, 0.5869], ["Se", "4i", 0.1763, 0, 0.0881], ["Se", "4i", 0.4977, 0, 0.2709]], "relaxed_in": "r²SCAN+rVV10", "starting_structure": "a calculated one from the Alexandria database"}, "values": {"sites": {"As": {"Vzz_1e21_V_per_m2": 2.14, "asymmetry": 0.63, "Vzz_axis": "at 53° to its shortest bond (to Se)", "isotope": "75As", "quadrupole_coupling_size_MHz": 16.1, "highest_NQR_line_MHz": 8.55}, "Te": {"Vzz_1e21_V_per_m2": 7.04, "asymmetry": 0.15}, "Se1": {"Vzz_1e21_V_per_m2": 4.43, "asymmetry": 0.72}, "Se2": {"Vzz_1e21_V_per_m2": 6.26, "asymmetry": 0.44}, "Se3": {"Vzz_1e21_V_per_m2": -11.2, "asymmetry": 0.88}}}, "ground_state": {"method": "r²SCAN+rVV10", "program": "dft", "energy_above_hull_meV_per_atom": 80, "magnetic_order": "none"}, "notes_on_the_results": {"notes": ["By Löwdin's projections, As's p orbital along the axis of Vzz holds 0.90 electrons, and the two across it 0.94 each on average. These counts move charge from anions to cations, so they compare only between sites with like neighbours, and to about 0.03 electron. In our tests an imbalance of under 0.2 electron followed the gradient poorly.", "At Te, Se1, Se2 and Se3, a coarser mesh of k-points may change the gradient by up to a quarter, or by 0.04 × 10²¹ V/m² where it is small.", "Where the asymmetry is near 1, Vzz's sign and axis say little."]}, "run_times": {"this_property": ["r²SCAN+rVV10 single point with electric field gradients, 2 runs (9 atoms): 16 s (972 k-points) and 37 s (1,800 k-points) on 16 vCPUs (AMD EPYC).", "r²SCAN+rVV10 single point (9 atoms, 450 k-points): 20 s on 16 vCPUs (AMD EPYC).", "Together these used 19 vCPU-minutes."]}}